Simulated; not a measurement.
{"formula": "CaSc2TiO6", "space_group": "R3", "property": "band gap under pressure", "method": {"name": "r²SCAN, from cells of slightly less and more volume with the shape and atoms relaxed, at 0 K", "program": "dft", "known_error": "In our tests of r²SCAN on nine mostly stiff crystals without moments, the gap's dE/d ln V was on average 1.0 eV from the measured one and its dE/dP 7 meV per GPa, though a soft crystal's error per GPa can be many times that."}, "notes": ["The remaining notes are on the crystal's structure and ground state.", "In a wide-gap oxide of Ti, V, Nb, Ta, Mo or W, the gap in r²SCAN is typically 0 to 15% below the measured edge of absorption, by our tests."], "values": {"gap_slope_with_pressure_meV_per_GPa": 12.4, "gap_slope_with_log_volume_eV": -2.11, "least_direct_gap_slope_with_log_volume_eV": -2.31, "hydrostatic_bulk_modulus_GPa": 170}, "structure": {"cell": {"a": 5.356, "c": 14.302}, "sites": [["Ca", "3a", 0, 0, 0], ["Sc", "3a", 0, 0, 0.2195], ["Sc", "3a", 0, 0, 0.7236], ["Ti", "3a", 0, 0, 0.5177], ["O", "9b", 0.0182, 0.3345, 0.1246], ["O", "9b", 0.0786, 0.7088, 0.2828]], "relaxed_in": "r²SCAN", "starting_structure": "a calculated one from the Alexandria database"}, "ground_state": {"method": "r²SCAN", "program": "dft", "energy_above_hull_meV_per_atom": 74, "band_gap_eV": 3.92, "magnetic_order": "none"}, "notes_on_the_results": {"notes": ["With 2% less and more volume (steps of 0.02 in ln V), and the shape and atoms relaxed, the pressure changes by +3.53 and −3.26 GPa, which is a bulk modulus of 170 GPa. Each 1% of volume changes a by 0.27% and c by 0.45%.", "The r²SCAN gap changes by +43 meV when squeezed and by −42 meV when stretched, so dE/d ln V is −2.11 eV and dE/dP is 12.4 meV per GPa.", "The least direct gap changes by +47 meV when squeezed and by −46 meV when stretched, so its dE/d ln V is −2.31 eV and its dE/dP is 13.6 meV per GPa."]}, "run_times": {"this_property": ["r²SCAN relaxation in a fixed cell, 5 runs (10 atoms, 7×7×7 k-mesh): from 8 s (2 steps) to 15 s (5 steps) on 16 vCPUs (AMD EPYC), summing to 63 s.", "r²SCAN single point with band energies, 3 runs (10 atoms, 98 k-points, bands at 53 k-points): 13 to 14 s each on 4 vCPUs (AMD EPYC), summing to 41 s.", "Together these used 20 vCPU-minutes."]}}